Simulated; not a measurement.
{"material": "amorphous Be₀.₈Ta₀.₂O₁.₃ on GaN", "family": "amorphous insulators on GaN and silicon carbide", "design": {"channel": "GaN", "host": "Be", "guest": "Ta", "share": 0.2, "nitrogen": 0}, "what": "one periodic stack of amorphous Be₀.₈Ta₀.₂O₁.₃ and GaN(0001), with two interfaces", "formula": "Be48Ga120Ta12H18N120O87", "method": "Quenched from the melt with the learned potential PET-MAD, and partly relaxed in r²SCAN with the channel's inner planes held. The barriers use this stack's line-up, HSE06 edges for the channel, and dielectric-dependent PBE0 edges for the vibrating glass. The channel is two mirrored halves, whose backs are capped with hydrogen and face each other across a gap.", "check_against_measurements": {"summary": "Barriers for holes were compared with 18 photoemission values from three groups, mostly of simple oxides on GaN. A change of insulator within one group's values was 0.63 eV off, against 1.03 eV for predicting no change, but among the metal oxides alone it was hardly better than predicting no change. Barriers for electrons failed the same check (1.6 eV off, no better than no change), and oxynitrides, the interface's own dipole and the other properties are unchecked.", "properties": {"barrier for holes": {"bar": "missed, with an error in a change of 0.63 eV, where 0.5 was allowed and predicting no change gives 1.03", "least_change_taken_as_resolved": "0.65 eV"}}, "failed": {"barrier for electrons": "an error in a change of 1.63 eV, against a bar of 0.50 and 1.60 for predicting no change"}}, "known_limit": "Against 12 measured cases on GaN and SiC, ten of this method's conduction edges were within about 0.8 eV, as often high as low. MgO's was about 3 eV too low, and that of an oxide of Al and Ti 1.5 eV too high. So a change in the barrier for electrons between insulators was no better than predicting none.", "caveats": ["By our own rule, a cell is partly crystallised if its cations' strongest Bragg peak is over half a perfect crystal's. Glassy ones have 0.15 to 0.4 of it, and some lie between.", "The hybrid's gaps of these glasses can miss those of real films by about 2 eV either way. Silica's is 9.9 eV against a measured 8.9 (Afanas'ev and Stesmans, 2000), and MgO's barriers on GaN are 2.3 eV for holes and 0.1 for electrons, against a measured 1.2 and 2.8 (Supardan and colleagues, 2019)."], "quench_ps": 14.4, "partly_crystallised": false, "strongest_bragg_peak_of_the_cations": 0.137, "barriers_ev": {"electrons": 2.343, "holes": 1.445}, "r2scan_gap_at_one_k_point_ev": 2.399, "largest_force_left_ev_angstrom": 0.062, "structure_from_learned_potential": {"lattice_angstrom": [[9.567, 5.524, 0.0], [-9.567, 5.524, 0.0], [0.0, 0.0, 44.643]], "sites_fractional": [["Ga", 0.995, 0.5017, 0.6293], ["Ga", 0.165, 0.8365, 0.6255], ["Ga", 0.9989, 0.9975, 0.6288], ["Ga", 0.1607, 0.3255, 0.6294], ["Ga", 0.3266, 0.6668, 0.6327], ["Ga", 0.3334, 0.1677, 0.6287], ["Ga", 0.4922, 0.4997, 0.6264], ["Ga", 0.6671, 0.8406, 0.6289], ["Ga", 0.4963, 0.0023, 0.6273], ["Ga", 0.6627, 0.3361, 0.6236], ["Ga", 0.8327, 0.6711, 0.6287], ["Ga", 0.8272, 0.1694, 0.629], ["N", 0.1613, 0.6654, 0.6148], ["N", 0.3327, 0.0028, 0.6124], ["N", 0.1657, 0.1631, 0.6141], ["N", 0.3227, 0.4995, 0.6147], ["N", 0.4961, 0.8331, 0.6157], ["N", 0.4947, 0.3345, 0.6125], ["N", 0.6626, 0.6689, 0.6153], ["N", 0.8363, 0.0075, 0.6143], ["N", 0.6639, 0.1671, 0.6127], ["N", 0.8319, 0.5046, 0.6137], ["N", 0.9962, 0.834, 0.6123], ["N", 0.997, 0.3343, 0.6159], ["Ga", 0.1665, 0.6661, 0.5709], ["Ga", 0.3336, 0.001, 0.5696], ["Ga", 0.1666, 0.1658, 0.5705], ["Ga", 0.331, 0.5003, 0.5709], ["Ga", 0.499, 0.8325, 0.5712], ["Ga", 0.4982, 0.3329, 0.5694], ["Ga", 0.6666, 0.6672, 0.5708], ["Ga", 0.8343, 0.0013, 0.5706], ["Ga", 0.6665, 0.1657, 0.5695], ["Ga", 0.8345, 0.5019, 0.57], ["Ga", 0.9994, 0.8338, 0.5696], ["Ga", 0.9998, 0.3334, 0.5711], ["N", 0.0, 0.5, 0.556], ["N", 0.1667, 0.8333, 0.556], ["N", 0.0, 0.0, 0.556], ["N", 0.1667, 0.3333, 0.556], ["N", 0.3333, 0.6667, 0.556], ["N", 0.3333, 0.1667, 0.556], ["N", 0.5, 0.5, 0.556], ["N", 0.6667, 0.8333, 0.556], ["N", 0.5, 0.0, 0.556], ["N", 0.6667, 0.3333, 0.556], ["N", 0.8333, 0.6667, 0.556], ["N", 0.8333, 0.1667, 0.556], ["Ga", 0.0, 0.5, 0.5121], ["Ga", 0.1667, 0.8333, 0.5121], ["Ga", 0.0, 0.0, 0.5121], ["Ga", 0.1667, 0.3333, 0.5121], ["Ga", 0.3333, 0.6667, 0.5121], ["Ga", 0.3333, 0.1667, 0.5121], ["Ga", 0.5, 0.5, 0.5121], ["Ga", 0.6667, 0.8333, 0.5121], ["Ga", 0.5, 0.0, 0.5121], ["Ga", 0.6667, 0.3333, 0.5121], ["Ga", 0.8333, 0.6667, 0.5121], ["Ga", 0.8333, 0.1667, 0.5121], ["N", 0.1667, 0.6667, 0.4978], ["N", 0.3333, 1.0, 0.4978], ["N", 0.1667, 0.1667, 0.4978], ["N", 0.3333, 0.5, 0.4978], ["N", 0.5, 0.8333, 0.4978], ["N", 0.5, 0.3333, 0.4978], ["N", 0.6667, 0.6667, 0.4978], ["N", 0.8333, 1.0, 0.4978], ["N", 0.6667, 0.1667, 0.4978], ["N", 0.8333, 0.5, 0.4978], ["N", 0.0, 0.8333, 0.4978], ["N", 1.0, 0.3333, 0.4978], ["Ga", 0.1667, 0.6667, 0.454], ["Ga", 0.3333, 1.0, 0.454], ["Ga", 0.1667, 0.1667, 0.454], ["Ga", 0.3333, 0.5, 0.454], ["Ga", 0.5, 0.8333, 0.454], ["Ga", 0.5, 0.3333, 0.454], ["Ga", 0.6667, 0.6667, 0.454], ["Ga", 0.8333, 1.0, 0.454], ["Ga", 0.6667, 0.1667, 0.454], ["Ga", 0.8333, 0.5, 0.454], ["Ga", 0.0, 0.8333, 0.454], ["Ga", 1.0, 0.3333, 0.454], ["N", 0.0, 0.5, 0.4396], ["N", 0.1667, 0.8333, 0.4396], ["N", 0.0, 0.0, 0.4396], ["N", 0.1667, 0.3333, 0.4396], ["N", 0.3333, 0.6667, 0.4396], ["N", 0.3333, 0.1667, 0.4396], ["N", 0.5, 0.5, 0.4396], ["N", 0.6667, 0.8333, 0.4396], ["N", 0.5, 0.0, 0.4396], ["N", 0.6667, 0.3333, 0.4396], ["N", 0.8333, 0.6667, 0.4396], ["N", 0.8333, 0.1667, 0.4396], ["Ga", 0.0, 0.5, 0.3958], ["Ga", 0.1667, 0.8333, 0.3958], ["Ga", 0.0, 0.0, 0.3958], ["Ga", 0.1667, 0.3333, 0.3958], ["Ga", 0.3333, 0.6667, 0.3958], ["Ga", 0.3333, 0.1667, 0.3958], ["Ga", 0.5, 0.5, 0.3958], ["Ga", 0.6667, 0.8333, 0.3958], ["Ga", 0.5, 0.0, 0.3958], ["Ga", 0.6667, 0.3333, 0.3958], ["Ga", 0.8333, 0.6667, 0.3958], ["Ga", 0.8333, 0.1667, 0.3958], ["N", 0.1667, 0.6667, 0.3814], ["N", 0.3333, 1.0, 0.3814], ["N", 0.1667, 0.1667, 0.3814], ["N", 0.3333, 0.5, 0.3814], ["N", 0.5, 0.8333, 0.3814], ["N", 0.5, 0.3333, 0.3814], ["N", 0.6667, 0.6667, 0.3814], ["N", 0.8333, 1.0, 0.3814], ["N", 0.6667, 0.1667, 0.3814], ["N", 0.8333, 0.5, 0.3814], ["N", 0.0, 0.8333, 0.3814], ["N", 1.0, 0.3333, 0.3814], ["H", 0.3333, 1.0, 0.3586], ["H", 0.1667, 0.1667, 0.3586], ["H", 0.3333, 0.5, 0.3586], ["H", 0.5, 0.8333, 0.3586], ["H", 0.6667, 0.6667, 0.3586], ["H", 0.6667, 0.1667, 0.3586], ["H", 0.8333, 0.5, 0.3586], ["H", 0.0, 0.8333, 0.3586], ["H", 1.0, 0.3333, 0.3586], ["Ga", 0.0027, 0.4997, 0.9991], ["Ga", 0.1674, 0.8271, 0.9971], ["Ga", 0.0057, 0.0043, 0.9996], ["Ga", 0.174, 0.3419, 0.0005], ["Ga", 0.3462, 0.6763, 0.0014], ["Ga", 0.332, 0.1571, 0.9974], ["Ga", 0.4988, 0.4956, 0.0035], ["Ga", 0.6761, 0.8375, 0.0014], ["Ga", 0.5006, 0.0005, 0.0015], ["Ga", 0.665, 0.3314, 0.001], ["Ga", 0.8261, 0.66, 0.0002], ["Ga", 0.836, 0.1728, 0.9994], ["N", 0.171, 0.665, 0.0135], ["N", 0.3305, 0.993, 0.0145], ["N", 0.1729, 0.1714, 0.0129], ["N", 0.3376, 0.5066, 0.0162], ["N", 0.5108, 0.8413, 0.0156], ["N", 0.4958, 0.3244, 0.015], ["N", 0.6651, 0.6664, 0.016], ["N", 0.842, 0.0091, 0.0145], ["N", 0.667, 0.1658, 0.0148], ["N", 0.8348, 0.4975, 0.0144], ["N", 0.9996, 0.83, 0.0119], ["N", 0.0038, 0.3356, 0.0142], ["Ga", 0.167, 0.6665, 0.0576], ["Ga", 0.3326, 0.9991, 0.0579], ["Ga", 0.1683, 0.1677, 0.0574], ["Ga", 0.3336, 0.501, 0.059], ["Ga", 0.5016, 0.8345, 0.0589], ["Ga", 0.4989, 0.3309, 0.0584], ["Ga", 0.6667, 0.6669, 0.059], ["Ga", 0.835, 0.0021, 0.0581], ["Ga", 0.6669, 0.1664, 0.0583], ["Ga", 0.8337, 0.4995, 0.0581], ["Ga", 0.0004, 0.8327, 0.0571], ["Ga", 0.0004, 0.3338, 0.0579], ["N", 0.0, 0.5, 0.0725], ["N", 0.1667, 0.8333, 0.0725], ["N", 0.0, 0.0, 0.0725], ["N", 0.1667, 0.3333, 0.0725], ["N", 0.3333, 0.6667, 0.0725], ["N", 0.3333, 0.1667, 0.0725], ["N", 0.5, 0.5, 0.0725], ["N", 0.6667, 0.8333, 0.0725], ["N", 0.5, 0.0, 0.0725], ["N", 0.6667, 0.3333, 0.0725], ["N", 0.8333, 0.6667, 0.0725], ["N", 0.8333, 0.1667, 0.0725], ["Ga", 0.0, 0.5, 0.1164], ["Ga", 0.1667, 0.8333, 0.1164], ["Ga", 0.0, 0.0, 0.1164], ["Ga", 0.1667, 0.3333, 0.1164], ["Ga", 0.3333, 0.6667, 0.1164], ["Ga", 0.3333, 0.1667, 0.1164], ["Ga", 0.5, 0.5, 0.1164], ["Ga", 0.6667, 0.8333, 0.1164], ["Ga", 0.5, 0.0, 0.1164], ["Ga", 0.6667, 0.3333, 0.1164], ["Ga", 0.8333, 0.6667, 0.1164], ["Ga", 0.8333, 0.1667, 0.1164], ["N", 0.1667, 0.6667, 0.1307], ["N", 0.3333, 1.0, 0.1307], ["N", 0.1667, 0.1667, 0.1307], ["N", 0.3333, 0.5, 0.1307], ["N", 0.5, 0.8333, 0.1307], ["N", 0.5, 0.3333, 0.1307], ["N", 0.6667, 0.6667, 0.1307], ["N", 0.8333, 1.0, 0.1307], ["N", 0.6667, 0.1667, 0.1307], ["N", 0.8333, 0.5, 0.1307], ["N", 0.0, 0.8333, 0.1307], ["N", 1.0, 0.3333, 0.1307], ["Ga", 0.1667, 0.6667, 0.1745], ["Ga", 0.3333, 1.0, 0.1745], ["Ga", 0.1667, 0.1667, 0.1745], ["Ga", 0.3333, 0.5, 0.1745], ["Ga", 0.5, 0.8333, 0.1745], ["Ga", 0.5, 0.3333, 0.1745], ["Ga", 0.6667, 0.6667, 0.1745], ["Ga", 0.8333, 1.0, 0.1745], ["Ga", 0.6667, 0.1667, 0.1745], ["Ga", 0.8333, 0.5, 0.1745], ["Ga", 0.0, 0.8333, 0.1745], ["Ga", 1.0, 0.3333, 0.1745], ["N", 0.0, 0.5, 0.1889], ["N", 0.1667, 0.8333, 0.1889], ["N", 0.0, 0.0, 0.1889], ["N", 0.1667, 0.3333, 0.1889], ["N", 0.3333, 0.6667, 0.1889], ["N", 0.3333, 0.1667, 0.1889], ["N", 0.5, 0.5, 0.1889], ["N", 0.6667, 0.8333, 0.1889], ["N", 0.5, 0.0, 0.1889], ["N", 0.6667, 0.3333, 0.1889], ["N", 0.8333, 0.6667, 0.1889], ["N", 0.8333, 0.1667, 0.1889], ["Ga", 0.0, 0.5, 0.2327], ["Ga", 0.1667, 0.8333, 0.2327], ["Ga", 0.0, 0.0, 0.2327], ["Ga", 0.1667, 0.3333, 0.2327], ["Ga", 0.3333, 0.6667, 0.2327], ["Ga", 0.3333, 0.1667, 0.2327], ["Ga", 0.5, 0.5, 0.2327], ["Ga", 0.6667, 0.8333, 0.2327], ["Ga", 0.5, 0.0, 0.2327], ["Ga", 0.6667, 0.3333, 0.2327], ["Ga", 0.8333, 0.6667, 0.2327], ["Ga", 0.8333, 0.1667, 0.2327], ["N", 0.1667, 0.6667, 0.247], ["N", 0.3333, 1.0, 0.247], ["N", 0.1667, 0.1667, 0.247], ["N", 0.3333, 0.5, 0.247], ["N", 0.5, 0.8333, 0.247], ["N", 0.5, 0.3333, 0.247], ["N", 0.6667, 0.6667, 0.247], ["N", 0.8333, 1.0, 0.247], ["N", 0.6667, 0.1667, 0.247], ["N", 0.8333, 0.5, 0.247], ["N", 0.0, 0.8333, 0.247], ["N", 1.0, 0.3333, 0.247], ["H", 0.3333, 1.0, 0.2699], ["H", 0.1667, 0.1667, 0.2699], ["H", 0.3333, 0.5, 0.2699], ["H", 0.5, 0.8333, 0.2699], ["H", 0.6667, 0.6667, 0.2699], ["H", 0.6667, 0.1667, 0.2699], ["H", 0.8333, 0.5, 0.2699], ["H", 0.0, 0.8333, 0.2699], ["H", 1.0, 0.3333, 0.2699], ["O", 0.4414, 0.271, 0.8159], ["O", 0.469, 0.7918, 0.7548], ["O", 0.7589, 0.4891, 0.7185], ["O", 0.4884, 0.9999, 0.9579], ["O", 0.7874, 0.1752, 0.6714], ["O", 0.4571, 0.4471, 0.9638], ["O", 0.8305, 0.2221, 0.9598], ["O", 0.9936, 0.5117, 0.9571], ["O", 0.0466, 0.6197, 0.9043], ["O", 0.8039, 0.6798, 0.7712], ["O", 0.8558, 0.2971, 0.7302], ["Be", 0.3516, 0.6546, 0.8462], ["Be", 0.1955, 0.803, 0.718], ["O", 0.335, 0.9294, 0.9079], ["O", 0.909, 0.0882, 0.7075], ["Be", 0.5799, 0.9478, 0.7468], ["O", 0.3359, 0.2884, 0.8656], ["Be", 0.0174, 0.6977, 0.8804], ["Ta", 0.2276, 0.3817, 0.859], ["Be", 0.6622, 0.7972, 0.9311], ["O", 0.8213, 0.865, 0.9133], ["O", 0.763, 0.4664, 0.9159], ["O", 0.6484, 0.3243, 0.6648], ["Be", 0.8723, 0.9245, 0.9448], ["Ta", 0.8497, 0.3596, 0.9315], ["Be", 0.6495, 0.0454, 0.8979], ["O", 0.2023, 0.4027, 0.9612], ["Be", 0.4906, 0.6081, 0.8124], ["Be", 0.7558, 0.8075, 0.8328], ["Ta", 0.3488, 0.5365, 0.938], ["O", 0.5988, 0.895, 0.9163], ["O", 0.4432, 0.4604, 0.6659], ["Be", 0.3734, 0.3509, 0.8035], ["Be", 0.2616, 0.6138, 0.7022], ["O", 0.7877, 0.0607, 0.8805], ["O", 0.1463, 0.8013, 0.8612], ["Ta", 0.1666, 0.0974, 0.7562], ["Ta", 0.8496, 0.6842, 0.7307], ["O", 0.5816, 0.0643, 0.8669], ["O", 0.0464, 0.2178, 0.767], ["Be", 0.5783, 0.3104, 0.7977], ["Be", 0.5961, 0.6298, 0.8591], ["O", 0.1801, 0.154, 0.7151], ["O", 0.7079, 0.4612, 0.8068], ["O", 0.7457, 0.0037, 0.7636], ["O", 0.3307, 0.9399, 0.7108], ["O", 0.469, 0.4027, 0.724], ["Be", 0.1174, 0.651, 0.937], ["O", 0.5611, 0.6353, 0.9277], ["Ta", 0.3463, 0.939, 0.8662], ["O", 0.2097, 0.677, 0.729], ["Be", 0.739, 0.9096, 0.89], ["O", 0.2141, 0.4978, 0.7732], ["O", 0.7119, 0.3669, 0.8652], ["Ta", 0.7921, 0.3363, 0.6921], ["Be", 0.186, 0.3526, 0.782], ["Be", 0.3417, 0.1928, 0.897], ["Ta", 0.8044, 0.3808, 0.8287], ["O", 0.6517, 0.659, 0.8228], ["Be", 0.8656, 0.8101, 0.8812], ["Be", 0.7131, 0.0808, 0.848], ["O", 0.9992, 0.9395, 0.8665], ["O", 0.993, 0.9468, 0.7624], ["Be", 0.5799, 0.1593, 0.9448], ["O", 0.4216, 0.7201, 0.9613], ["Be", 0.5401, 0.1712, 0.7474], ["Be", 0.7317, 0.0126, 0.6885], ["O", 0.7747, 0.7802, 0.7147], ["O", 0.5783, 0.226, 0.713], ["Be", 0.4796, 0.863, 0.8242], ["Be", 0.7468, 0.5164, 0.8818], ["Be", 0.162, 0.0709, 0.9407], ["O", 0.6137, 0.9822, 0.7118], ["Ta", 0.6138, 0.4886, 0.935], ["O", 0.4216, 0.9656, 0.8155], ["O", 0.4284, 0.1474, 0.8741], ["O", 0.2362, 0.6071, 0.9222], ["Be", 0.0236, 0.8366, 0.6793], ["Be", 0.6737, 0.5747, 0.7966], ["Be", 0.5675, 0.0662, 0.7984], ["Be", 0.9147, 0.216, 0.8742], ["O", 0.4781, 0.0333, 0.6678], ["O", 0.869, 0.6705, 0.8758], ["Be", 0.9198, 0.8457, 0.7914], ["Be", 0.0849, 0.8996, 0.8431], ["O", 0.1954, 0.5384, 0.8623], ["Be", 0.5111, 0.1939, 0.6793], ["Be", 0.8142, 0.8309, 0.6808], ["Ta", 0.8878, 0.1542, 0.7436], ["Be", 0.0528, 0.6984, 0.8111], ["O", 0.2312, 0.3513, 0.8174], ["O", 0.9373, 0.33, 0.9005], ["O", 0.8635, 0.7186, 0.6688], ["O", 0.1869, 0.7999, 0.9562], ["Be", 0.5955, 0.207, 0.8799], ["Ta", 0.3197, 0.3588, 0.6954], ["Be", 0.0524, 0.1153, 0.6891], ["Be", 0.2825, 0.9499, 0.8016], ["O", 0.1846, 0.1057, 0.9075], ["Be", 0.4948, 0.8687, 0.9426], ["O", 0.6468, 0.9788, 0.8184], ["Ta", 0.2917, 0.6867, 0.77], ["O", 0.168, 0.8756, 0.6653], ["O", 0.4085, 0.8065, 0.8579], ["Be", 0.076, 0.0799, 0.8823], ["O", 0.2474, 0.0196, 0.8352], ["O", 0.143, 0.261, 0.6695], ["O", 0.4091, 0.7026, 0.8098], ["O", 0.431, 0.5639, 0.8486], ["O", 0.9427, 0.4673, 0.6708], ["O", 0.7158, 0.8853, 0.6685], ["O", 0.654, 0.1826, 0.9141], ["O", 0.2907, 0.2901, 0.7706], ["O", 0.7322, 0.8644, 0.9623], ["Be", 0.4498, 0.4073, 0.888], ["Be", 0.7474, 0.963, 0.7971], ["Be", 0.152, 0.579, 0.8928], ["O", 0.659, 0.2252, 0.8062], ["O", 0.9755, 0.5419, 0.8213], ["O", 0.6353, 0.3082, 0.9599], ["O", 0.0641, 0.2166, 0.8715], ["O", 0.8381, 0.9092, 0.8084], ["O", 0.5493, 0.0574, 0.763], ["O", 0.0181, 0.0131, 0.9576], ["O", 0.6042, 0.5237, 0.8827], ["O", 0.2662, 0.4774, 0.71], ["Be", 0.4756, 0.9628, 0.699], ["O", 0.4958, 0.5002, 0.7869], ["Be", 0.3057, 0.9463, 0.9427], ["O", 0.7113, 0.797, 0.8658], ["O", 0.1967, 0.7659, 0.792], ["Be", 0.5954, 0.3708, 0.7278], ["O", 0.3279, 0.4472, 0.9003], ["O", 0.8519, 0.2393, 0.8424], ["Be", 0.4532, 0.3885, 0.7596], ["O", 0.7526, 0.6044, 0.9625], ["O", 0.288, 0.0774, 0.9582], ["O", 0.9935, 0.971, 0.6716], ["O", 0.3566, 0.1665, 0.6712], ["Be", 0.3075, 0.9942, 0.6795], ["O", 0.5485, 0.3077, 0.7618], ["O", 0.2715, 0.0278, 0.7715], ["O", 0.0049, 0.8082, 0.814], ["O", 0.039, 0.7857, 0.716], ["O", 0.3085, 0.6829, 0.6721], ["Be", 0.3655, 0.1826, 0.843], ["O", 0.4624, 0.319, 0.9155]]}, "structure_after_r2scan": {"lattice_angstrom": [[9.567, 5.524, 0.0], [-9.567, 5.524, 0.0], [0.0, 0.0, 44.643]], "sites_fractional": [["Ga", 0.996, 0.5002, 0.6295], ["Ga", 0.166, 0.8359, 0.6255], ["Ga", 0.0001, 0.9968, 0.629], ["Ga", 0.1616, 0.3244, 0.6298], ["Ga", 0.328, 0.6664, 0.6327], ["Ga", 0.3349, 0.167, 0.6289], ["Ga", 0.4933, 0.4989, 0.6266], ["Ga", 0.6682, 0.8393, 0.629], ["Ga", 0.4974, 0.0016, 0.6273], ["Ga", 0.6641, 0.3354, 0.6238], ["Ga", 0.834, 0.6703, 0.6286], ["Ga", 0.8278, 0.1677, 0.6292], ["N", 0.1622, 0.6647, 0.615], ["N", 0.3339, 0.0025, 0.6125], ["N", 0.1669, 0.1626, 0.6143], ["N", 0.3236, 0.4983, 0.6149], ["N", 0.4976, 0.8328, 0.6157], ["N", 0.4964, 0.334, 0.6126], ["N", 0.6636, 0.668, 0.6153], ["N", 0.8372, 0.0065, 0.6144], ["N", 0.6651, 0.1665, 0.6128], ["N", 0.8332, 0.5038, 0.6139], ["N", 0.9974, 0.8337, 0.6123], ["N", 0.9978, 0.333, 0.6161], ["Ga", 0.1665, 0.6659, 0.571], ["Ga", 0.3337, 0.001, 0.5696], ["Ga", 0.1668, 0.1657, 0.5706], ["Ga", 0.3309, 0.5001, 0.5711], ["Ga", 0.4992, 0.8326, 0.5713], ["Ga", 0.4984, 0.3329, 0.5695], ["Ga", 0.6667, 0.6672, 0.5708], ["Ga", 0.8345, 0.0013, 0.5707], ["Ga", 0.6666, 0.1657, 0.5696], ["Ga", 0.8346, 0.5018, 0.5701], ["Ga", 0.9996, 0.8339, 0.5697], ["Ga", 0.9999, 0.3332, 0.5712], ["N", 0.0, 0.5, 0.556], ["N", 0.1667, 0.8333, 0.556], ["N", 0.0, 0.0, 0.556], ["N", 0.1667, 0.3333, 0.556], ["N", 0.3333, 0.6667, 0.556], ["N", 0.3333, 0.1667, 0.556], ["N", 0.5, 0.5, 0.556], ["N", 0.6667, 0.8333, 0.556], ["N", 0.5, 0.0, 0.556], ["N", 0.6667, 0.3333, 0.556], ["N", 0.8333, 0.6667, 0.556], ["N", 0.8333, 0.1667, 0.556], ["Ga", 0.0, 0.5, 0.5121], ["Ga", 0.1667, 0.8333, 0.5121], ["Ga", 0.0, 0.0, 0.5121], ["Ga", 0.1667, 0.3333, 0.5121], ["Ga", 0.3333, 0.6667, 0.5121], ["Ga", 0.3333, 0.1667, 0.5121], ["Ga", 0.5, 0.5, 0.5121], ["Ga", 0.6667, 0.8333, 0.5121], ["Ga", 0.5, 0.0, 0.5121], ["Ga", 0.6667, 0.3333, 0.5121], ["Ga", 0.8333, 0.6667, 0.5121], ["Ga", 0.8333, 0.1667, 0.5121], ["N", 0.1667, 0.6667, 0.4978], ["N", 0.3333, 1.0, 0.4978], ["N", 0.1667, 0.1667, 0.4978], ["N", 0.3333, 0.5, 0.4978], ["N", 0.5, 0.8333, 0.4978], ["N", 0.5, 0.3333, 0.4978], ["N", 0.6667, 0.6667, 0.4978], ["N", 0.8333, 1.0, 0.4978], ["N", 0.6667, 0.1667, 0.4978], ["N", 0.8333, 0.5, 0.4978], ["N", 0.0, 0.8333, 0.4978], ["N", 1.0, 0.3333, 0.4978], ["Ga", 0.1667, 0.6667, 0.454], ["Ga", 0.3333, 1.0, 0.454], ["Ga", 0.1667, 0.1667, 0.454], ["Ga", 0.3333, 0.5, 0.454], ["Ga", 0.5, 0.8333, 0.454], ["Ga", 0.5, 0.3333, 0.454], ["Ga", 0.6667, 0.6667, 0.454], ["Ga", 0.8333, 1.0, 0.454], ["Ga", 0.6667, 0.1667, 0.454], ["Ga", 0.8333, 0.5, 0.454], ["Ga", 0.0, 0.8333, 0.454], ["Ga", 1.0, 0.3333, 0.454], ["N", 0.0, 0.5, 0.4396], ["N", 0.1667, 0.8333, 0.4396], ["N", 0.0, 0.0, 0.4396], ["N", 0.1667, 0.3333, 0.4396], ["N", 0.3333, 0.6667, 0.4396], ["N", 0.3333, 0.1667, 0.4396], ["N", 0.5, 0.5, 0.4396], ["N", 0.6667, 0.8333, 0.4396], ["N", 0.5, 0.0, 0.4396], ["N", 0.6667, 0.3333, 0.4396], ["N", 0.8333, 0.6667, 0.4396], ["N", 0.8333, 0.1667, 0.4396], ["Ga", 0.0, 0.5, 0.3958], ["Ga", 0.1667, 0.8333, 0.3958], ["Ga", 0.0, 0.0, 0.3958], ["Ga", 0.1667, 0.3333, 0.3958], ["Ga", 0.3333, 0.6667, 0.3958], ["Ga", 0.3333, 0.1667, 0.3958], ["Ga", 0.5, 0.5, 0.3958], ["Ga", 0.6667, 0.8333, 0.3958], ["Ga", 0.5, 0.0, 0.3958], ["Ga", 0.6667, 0.3333, 0.3958], ["Ga", 0.8333, 0.6667, 0.3958], ["Ga", 0.8333, 0.1667, 0.3958], ["N", 0.1667, 0.6667, 0.3814], ["N", 0.3333, 1.0, 0.3814], ["N", 0.1667, 0.1667, 0.3814], ["N", 0.3333, 0.5, 0.3814], ["N", 0.5, 0.8333, 0.3814], ["N", 0.5, 0.3333, 0.3814], ["N", 0.6667, 0.6667, 0.3814], ["N", 0.8333, 1.0, 0.3814], ["N", 0.6667, 0.1667, 0.3814], ["N", 0.8333, 0.5, 0.3814], ["N", 0.0, 0.8333, 0.3814], ["N", 1.0, 0.3333, 0.3814], ["H", 0.3333, 1.0, 0.3586], ["H", 0.1667, 0.1667, 0.3586], ["H", 0.3333, 0.5, 0.3586], ["H", 0.5, 0.8333, 0.3586], ["H", 0.6667, 0.6667, 0.3586], ["H", 0.6667, 0.1667, 0.3586], ["H", 0.8333, 0.5, 0.3586], ["H", 0.0, 0.8333, 0.3586], ["H", 1.0, 0.3333, 0.3586], ["Ga", 0.0024, 0.4993, 0.9991], ["Ga", 0.1669, 0.8261, 0.9971], ["Ga", 0.005, 0.0033, 0.9995], ["Ga", 0.1736, 0.341, 0.0003], ["Ga", 0.3462, 0.6756, 0.0014], ["Ga", 0.3314, 0.156, 0.9973], ["Ga", 0.4983, 0.4945, 0.0034], ["Ga", 0.6758, 0.8367, 0.0014], ["Ga", 0.5007, 0.9999, 0.0015], ["Ga", 0.6646, 0.3302, 0.001], ["Ga", 0.8255, 0.6589, 0.9999], ["Ga", 0.8358, 0.1723, 0.9994], ["N", 0.1711, 0.6644, 0.0135], ["N", 0.3304, 0.9924, 0.0144], ["N", 0.1725, 0.1705, 0.0128], ["N", 0.3374, 0.5059, 0.016], ["N", 0.5105, 0.8406, 0.0155], ["N", 0.4956, 0.3237, 0.0149], ["N", 0.6648, 0.6653, 0.0158], ["N", 0.8418, 0.0084, 0.0144], ["N", 0.6671, 0.1652, 0.0149], ["N", 0.8344, 0.4968, 0.0143], ["N", 0.9991, 0.8292, 0.0118], ["N", 0.0038, 0.3353, 0.0141], ["Ga", 0.167, 0.6664, 0.0576], ["Ga", 0.3326, 0.999, 0.0578], ["Ga", 0.1682, 0.1676, 0.0573], ["Ga", 0.3335, 0.5009, 0.0589], ["Ga", 0.5016, 0.8346, 0.0588], ["Ga", 0.4988, 0.3308, 0.0583], ["Ga", 0.6665, 0.6667, 0.0588], ["Ga", 0.835, 0.0021, 0.058], ["Ga", 0.6668, 0.1663, 0.0583], ["Ga", 0.8336, 0.4995, 0.0579], ["Ga", 0.0002, 0.8325, 0.057], ["Ga", 0.0004, 0.3337, 0.0578], ["N", 0.0, 0.5, 0.0725], ["N", 0.1667, 0.8333, 0.0725], ["N", 0.0, 0.0, 0.0725], ["N", 0.1667, 0.3333, 0.0725], ["N", 0.3333, 0.6667, 0.0725], ["N", 0.3333, 0.1667, 0.0725], ["N", 0.5, 0.5, 0.0725], ["N", 0.6667, 0.8333, 0.0725], ["N", 0.5, 0.0, 0.0725], ["N", 0.6667, 0.3333, 0.0725], ["N", 0.8333, 0.6667, 0.0725], ["N", 0.8333, 0.1667, 0.0725], ["Ga", 0.0, 0.5, 0.1164], ["Ga", 0.1667, 0.8333, 0.1164], ["Ga", 0.0, 0.0, 0.1164], ["Ga", 0.1667, 0.3333, 0.1164], ["Ga", 0.3333, 0.6667, 0.1164], ["Ga", 0.3333, 0.1667, 0.1164], ["Ga", 0.5, 0.5, 0.1164], ["Ga", 0.6667, 0.8333, 0.1164], ["Ga", 0.5, 0.0, 0.1164], ["Ga", 0.6667, 0.3333, 0.1164], ["Ga", 0.8333, 0.6667, 0.1164], ["Ga", 0.8333, 0.1667, 0.1164], ["N", 0.1667, 0.6667, 0.1307], ["N", 0.3333, 1.0, 0.1307], ["N", 0.1667, 0.1667, 0.1307], ["N", 0.3333, 0.5, 0.1307], ["N", 0.5, 0.8333, 0.1307], ["N", 0.5, 0.3333, 0.1307], ["N", 0.6667, 0.6667, 0.1307], ["N", 0.8333, 1.0, 0.1307], ["N", 0.6667, 0.1667, 0.1307], ["N", 0.8333, 0.5, 0.1307], ["N", 0.0, 0.8333, 0.1307], ["N", 1.0, 0.3333, 0.1307], ["Ga", 0.1667, 0.6667, 0.1745], ["Ga", 0.3333, 1.0, 0.1745], ["Ga", 0.1667, 0.1667, 0.1745], ["Ga", 0.3333, 0.5, 0.1745], ["Ga", 0.5, 0.8333, 0.1745], ["Ga", 0.5, 0.3333, 0.1745], ["Ga", 0.6667, 0.6667, 0.1745], ["Ga", 0.8333, 1.0, 0.1745], ["Ga", 0.6667, 0.1667, 0.1745], ["Ga", 0.8333, 0.5, 0.1745], ["Ga", 0.0, 0.8333, 0.1745], ["Ga", 1.0, 0.3333, 0.1745], ["N", 0.0, 0.5, 0.1889], ["N", 0.1667, 0.8333, 0.1889], ["N", 0.0, 0.0, 0.1889], ["N", 0.1667, 0.3333, 0.1889], ["N", 0.3333, 0.6667, 0.1889], ["N", 0.3333, 0.1667, 0.1889], ["N", 0.5, 0.5, 0.1889], ["N", 0.6667, 0.8333, 0.1889], ["N", 0.5, 0.0, 0.1889], ["N", 0.6667, 0.3333, 0.1889], ["N", 0.8333, 0.6667, 0.1889], ["N", 0.8333, 0.1667, 0.1889], ["Ga", 0.0, 0.5, 0.2327], ["Ga", 0.1667, 0.8333, 0.2327], ["Ga", 0.0, 0.0, 0.2327], ["Ga", 0.1667, 0.3333, 0.2327], ["Ga", 0.3333, 0.6667, 0.2327], ["Ga", 0.3333, 0.1667, 0.2327], ["Ga", 0.5, 0.5, 0.2327], ["Ga", 0.6667, 0.8333, 0.2327], ["Ga", 0.5, 0.0, 0.2327], ["Ga", 0.6667, 0.3333, 0.2327], ["Ga", 0.8333, 0.6667, 0.2327], ["Ga", 0.8333, 0.1667, 0.2327], ["N", 0.1667, 0.6667, 0.247], ["N", 0.3333, 1.0, 0.247], ["N", 0.1667, 0.1667, 0.247], ["N", 0.3333, 0.5, 0.247], ["N", 0.5, 0.8333, 0.247], ["N", 0.5, 0.3333, 0.247], ["N", 0.6667, 0.6667, 0.247], ["N", 0.8333, 1.0, 0.247], ["N", 0.6667, 0.1667, 0.247], ["N", 0.8333, 0.5, 0.247], ["N", 0.0, 0.8333, 0.247], ["N", 1.0, 0.3333, 0.247], ["H", 0.3333, 1.0, 0.2699], ["H", 0.1667, 0.1667, 0.2699], ["H", 0.3333, 0.5, 0.2699], ["H", 0.5, 0.8333, 0.2699], ["H", 0.6667, 0.6667, 0.2699], ["H", 0.6667, 0.1667, 0.2699], ["H", 0.8333, 0.5, 0.2699], ["H", 0.0, 0.8333, 0.2699], ["H", 1.0, 0.3333, 0.2699], ["O", 0.4395, 0.266, 0.8159], ["O", 0.4678, 0.7855, 0.7544], ["O", 0.762, 0.4876, 0.719], ["O", 0.491, 0.9987, 0.9581], ["O", 0.7884, 0.1716, 0.6716], ["O", 0.4579, 0.4464, 0.9637], ["O", 0.8302, 0.2196, 0.9597], ["O", 0.9935, 0.5096, 0.9571], ["O", 0.0442, 0.6139, 0.9042], ["O", 0.8031, 0.6759, 0.7714], ["O", 0.8535, 0.288, 0.7306], ["Be", 0.3502, 0.6504, 0.8464], ["Be", 0.1965, 0.8005, 0.7181], ["O", 0.3337, 0.927, 0.9082], ["O", 0.9092, 0.0831, 0.7075], ["Be", 0.5784, 0.9417, 0.7468], ["O", 0.3355, 0.2859, 0.8657], ["Be", 0.0156, 0.6926, 0.8803], ["Ta", 0.2267, 0.3775, 0.8586], ["Be", 0.6603, 0.7946, 0.9312], ["O", 0.8197, 0.8615, 0.9133], ["O", 0.7615, 0.4624, 0.9159], ["O", 0.6516, 0.3218, 0.665], ["Be", 0.871, 0.9222, 0.9447], ["Ta", 0.8508, 0.3571, 0.9312], ["Be", 0.6485, 0.0417, 0.8978], ["O", 0.2016, 0.3996, 0.9609], ["Be", 0.4897, 0.6046, 0.8124], ["Be", 0.7553, 0.8046, 0.8326], ["Ta", 0.3479, 0.5346, 0.9378], ["O", 0.5968, 0.8917, 0.9162], ["O", 0.446, 0.4598, 0.666], ["Be", 0.3728, 0.3465, 0.8033], ["Be", 0.2661, 0.6136, 0.7023], ["O", 0.7867, 0.0566, 0.8805], ["O", 0.1449, 0.7969, 0.8614], ["Ta", 0.165, 0.0932, 0.7561], ["Ta", 0.852, 0.6832, 0.7312], ["O", 0.5806, 0.0604, 0.8668], ["O", 0.0465, 0.2104, 0.7672], ["Be", 0.5775, 0.306, 0.7979], ["Be", 0.5957, 0.6259, 0.8589], ["O", 0.1818, 0.1497, 0.7151], ["O", 0.7059, 0.4569, 0.8072], ["O", 0.7434, 0.9962, 0.7635], ["O", 0.3314, 0.9382, 0.7109], ["O", 0.4733, 0.4007, 0.7238], ["Be", 0.1156, 0.6478, 0.9371], ["O", 0.5597, 0.633, 0.9273], ["Ta", 0.345, 0.9359, 0.8663], ["O", 0.2102, 0.6737, 0.7287], ["Be", 0.7383, 0.9057, 0.8899], ["O", 0.2104, 0.4919, 0.7728], ["O", 0.7112, 0.3625, 0.8653], ["Ta", 0.7945, 0.3331, 0.6925], ["Be", 0.1868, 0.3481, 0.7815], ["Be", 0.3417, 0.1898, 0.8973], ["Ta", 0.8031, 0.3765, 0.8287], ["O", 0.651, 0.6562, 0.8226], ["Be", 0.8647, 0.8062, 0.8811], ["Be", 0.7117, 0.0764, 0.8478], ["O", 0.9985, 0.9352, 0.8665], ["O", 0.9907, 0.9408, 0.7618], ["Be", 0.5819, 0.1564, 0.9449], ["O", 0.4207, 0.7181, 0.9612], ["Be", 0.5423, 0.1682, 0.7475], ["Be", 0.7324, 0.0085, 0.6887], ["O", 0.7744, 0.7761, 0.7149], ["O", 0.5812, 0.2236, 0.7132], ["Be", 0.4766, 0.8583, 0.8243], ["Be", 0.7453, 0.5118, 0.8818], ["Be", 0.1607, 0.0698, 0.9407], ["O", 0.6129, 0.9768, 0.7116], ["Ta", 0.614, 0.4871, 0.9348], ["O", 0.4195, 0.9612, 0.8154], ["O", 0.4288, 0.1453, 0.8742], ["O", 0.2363, 0.6061, 0.9221], ["Be", 0.0257, 0.8355, 0.6793], ["Be", 0.6723, 0.5705, 0.7967], ["Be", 0.5655, 0.061, 0.7983], ["Be", 0.9139, 0.2114, 0.8741], ["O", 0.4788, 0.0311, 0.6678], ["O", 0.8676, 0.6663, 0.876], ["Be", 0.9189, 0.8415, 0.7913], ["Be", 0.0838, 0.8944, 0.8433], ["O", 0.1944, 0.5341, 0.8623], ["Be", 0.5141, 0.1926, 0.6795], ["Be", 0.8151, 0.8276, 0.6811], ["Ta", 0.8871, 0.1462, 0.7438], ["Be", 0.0516, 0.6941, 0.8107], ["O", 0.231, 0.3467, 0.817], ["O", 0.9368, 0.3252, 0.9002], ["O", 0.866, 0.7177, 0.6686], ["O", 0.1848, 0.7968, 0.9562], ["Be", 0.5951, 0.2033, 0.8798], ["Ta", 0.3234, 0.3577, 0.6956], ["Be", 0.0554, 0.1131, 0.6893], ["Be", 0.2812, 0.9477, 0.8019], ["O", 0.1839, 0.1027, 0.9073], ["Be", 0.494, 0.867, 0.9428], ["O", 0.6446, 0.9731, 0.8184], ["Ta", 0.2913, 0.6814, 0.7701], ["O", 0.17, 0.8749, 0.6653], ["O", 0.4059, 0.8021, 0.858], ["Be", 0.0753, 0.0761, 0.8821], ["O", 0.2468, 0.0165, 0.8356], ["O", 0.1451, 0.26, 0.6699], ["O", 0.4075, 0.6983, 0.8098], ["O", 0.43, 0.5602, 0.8485], ["O", 0.9443, 0.4634, 0.671], ["O", 0.7175, 0.8821, 0.6686], ["O", 0.6537, 0.1795, 0.914], ["O", 0.2919, 0.2871, 0.77], ["O", 0.7309, 0.8615, 0.9622], ["Be", 0.448, 0.405, 0.8883], ["Be", 0.7455, 0.9575, 0.7971], ["Be", 0.1517, 0.5755, 0.8927], ["O", 0.6571, 0.2201, 0.8063], ["O", 0.9736, 0.5384, 0.8214], ["O", 0.6343, 0.3047, 0.9598], ["O", 0.0633, 0.2121, 0.8714], ["O", 0.8383, 0.9062, 0.8083], ["O", 0.548, 0.0519, 0.7629], ["O", 0.0169, 0.0118, 0.9575], ["O", 0.603, 0.5196, 0.8825], ["O", 0.2711, 0.4772, 0.7101], ["Be", 0.4754, 0.9593, 0.699], ["O", 0.495, 0.4961, 0.7869], ["Be", 0.3009, 0.943, 0.9425], ["O", 0.7106, 0.793, 0.8657], ["O", 0.1949, 0.7605, 0.7915], ["Be", 0.5992, 0.3688, 0.728], ["O", 0.3263, 0.445, 0.9001], ["O", 0.8502, 0.2342, 0.8422], ["Be", 0.4544, 0.3849, 0.7593], ["O", 0.754, 0.6035, 0.9621], ["O", 0.2859, 0.0744, 0.9581], ["O", 0.9959, 0.9699, 0.6716], ["O", 0.3599, 0.1661, 0.6712], ["Be", 0.3092, 0.993, 0.6796], ["O", 0.5498, 0.304, 0.7618], ["O", 0.2692, 0.0244, 0.772], ["O", 0.0061, 0.8056, 0.8138], ["O", 0.0407, 0.7834, 0.7157], ["O", 0.313, 0.683, 0.6722], ["Be", 0.3649, 0.1796, 0.8433], ["O", 0.4607, 0.3171, 0.9156]]}, "definitions": "The barrier for holes is the channel's valence edge less the insulator's, and that for electrons is the insulator's conduction edge less the channel's. By our own rule, the glass's valence edge passes over one filled level for every 20 anions, which in oxides usually puts it 0.2 to 0.7 eV under the highest, and with nitrogen can put it further. Its conduction edge passes over up to as many empty levels that are spread over fewer than ten atoms.", "run_times": ["r²SCAN and HSE06 on the channel's crystal (4 atoms): 11 s on 16 vCPUs (Intel Xeon).", "melt, quench and vibrations of the glass with PET-MAD, 6 runs (138 atoms): 2,430 to 3,084 s each on 4 vCPUs (AMD EPYC).", "r²SCAN relaxation of the glass in the DFT code, 6 runs (138 atoms): 204 to 614 s each on 16 vCPUs (Intel Xeon).", "levels of the glass in the DFT code, once with HSE06 and twice with dielectric-dependent PBE0, 6 runs (138 atoms): 223 to 727 s each on 16 vCPUs (AMD EPYC, Intel Xeon).", "melt and quench of the insulator on the channel with PET-MAD, 10 runs (315 atoms): 1,153 to 2,003 s each on 16 vCPUs (AMD EPYC, Intel Xeon).", "r²SCAN relaxation of the stack in the DFT code, 10 runs (405 atoms): 455 to 844 s each on 16 vCPUs (Intel Xeon)."]}